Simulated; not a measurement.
{"formula": "CsCN7", "space_group": "P2_12_12_1", "property": "large polarons", "method": {"name": "r²SCAN, by Fröhlich's model and Feynman's solution of it, from the band masses, the Born charges and the vibrations at Γ", "program": "dft", "known_error": "In our tests on six simple semiconductors and halides, the electrons' coupling lay within 20% of the value that follows from measurements in five (listed by Devreese, arXiv:cond-mat/0004497) and was half of it in CuCl (whose measured phonon we took from memory), and holes, edges of d or f bands and compounds of Pb, Bi or Po weren't tested."}, "notes": ["Masses are in electron masses, at the polar phonons' energy from each band edge, and α is the Fröhlich coupling. The model leaves out short-range forces, which can trap a carrier whatever its α.", "Here k is in the reciprocal vectors of the cell that is given.", "The remaining notes are on the crystal's structure and ground state.", "The gap in r²SCAN is typically 20 to 30% too narrow, by our tests."], "caution": "Some of these results are doubtful; see the notes after them.", "values": {"electron_frohlich_coupling": null, "electron_polaron_binding_meV": null, "electron_polaron_mass_m_e": null, "hole_frohlich_coupling": null, "hole_polaron_binding_meV": null, "hole_polaron_mass_m_e": null, "mean_longitudinal_polar_phonon_meV": null}, "structure": {"cell": {"a": 4.32, "b": 7.229, "c": 18.715}, "sites": [["Cs", "4a", 0.0808, 0.1415, 0.1723], ["C", "4a", 0.1746, 0.8425, 0.887], ["N", "4a", 0.0409, 0.0413, 0.4761], ["N", "4a", 0.0439, 0.4273, 0.9874], ["N", "4a", 0.0462, 0.0018, 0.8663], ["N", "4a", 0.0767, 0.6974, 0.8495], ["N", "4a", 0.1087, 0.1801, 0.4416], ["N", "4a", 0.1259, 0.2712, 0.6968], ["N", "4a", 0.1442, 0.4505, 0.6868]], "relaxed_in": "r²SCAN", "starting_structure": "a measured one from the Crystallography Open Database"}, "ground_state": {"method": "r²SCAN", "program": "dft", "energy_above_hull_meV_per_atom": 363, "magnetic_order": "none"}, "notes_on_the_results": {"notes": ["A polar vibration is so soft that the coupling depends on small errors in the forces. The lowest polar one lies at 20 cm⁻¹, and its kinetic energy is 71% Cs and 26% N. Adding (2.5 meV)² to the square of each vibration's energy changes the coupling by more than our limit of 8%.", "ε∞ is 2.56 and ε₀ is 4.84, and 1/ε∞ − 1/ε₀, as a mean over directions, is 0.184. The longitudinal polar modes that screen most lie between 8 and 19 meV. Of all this, only ε∞ counts as a value.", "Electrons, at the zone-boundary point k = (0, 0.5, 0): the conductivity mass is 7.4, and α uses ⟨√m⟩² = 11, over 2 bands. Summed over the polar modes, α is 19.66, and with a mean phonon of 15 meV the length √(ħ/2mω) is 4.9 Å. The polaron is bound by 649 meV, and its mass is 80000. With the band's anisotropy, the coupling is taken to add to the polaron's mass as α = 27.57 would in a round band. The bands' mixing, which is left out, would make the polaron heavier. By direction and band, the masses run from about 4.5 to 350 or more, so one mass stands for them only roughly. The polaron's binding and mass are unsure, since so strongly coupled a carrier may well trap itself and hop, which a large polaron's model doesn't describe. None of these numbers for the electrons counts as a value, since they rest on that soft vibration.", "Holes, at the zone-boundary point k = (0.5, 0, 0): their bands are flat in some direction, so they have no mass, and the model doesn't apply.", "The lowest vibration at Γ, at 19 cm⁻¹, is too near zero to tell whether the crystal would distort."]}, "run_times": {"this_property": ["r²SCAN DFPT Γ-point phonons, permittivity and Born charges with their ground state (36 atoms, 16 k-points, further k-points of its own for the field's response): 1.8 min on 16 vCPUs (AMD EPYC).", "r²SCAN single point with band energies, 2 runs (36 atoms, 16 k-points, bands at 56 k-points): 30 to 33 s each on 16 vCPUs.", "Together these used 45 vCPU-minutes."]}}